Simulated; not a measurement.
{"molecule": "SiI2", "what": "The cross section and rate for the ionisation of diiodosilylene by electrons, with its polarisability, in the gas", "formula": "I2Si", "about": "Each species is calculated as one molecule in vacuum, in its lowest form found. Molecules are chosen to fill series, and some have never been made.", "series": ["The ions of MI2, in the gas", "The ions of SiIX, in the gas", "The ions of SiX2, in the gas", "The ions of SiHₙI2, in the gas", "The ions of SiH₂₋ₙIₙ, in the gas", "The ions of SiMeₙI2, in the gas", "The ions of SiMe₂₋ₙIₙ, in the gas", "The ions of SiFₙI2, in the gas", "The ions of SiF₂₋ₙIₙ, in the gas", "The ions of SiClₙI2, in the gas", "The ions of SiCl₂₋ₙIₙ, in the gas", "The ions of SiBrₙI2, in the gas", "The ions of SiBr₂₋ₙIₙ, in the gas", "The ions of SiIₙ, in the gas", "The ions of SiI₂₋ₙ(NMe2)ₙ, in the gas", "The ions of SiI₂₋ₙ(OMe)ₙ, in the gas"], "method": {"structure": "The lowest form found of the neutral, a singlet, from starts that the learned potential OrbMol-v2 proposed. It was relaxed in ωB97X-D3(BJ), in PySCF.", "cross_section": "The binary-encounter-Bethe (BEB) model of Kim and Rudd (Phys. Rev. A 50, 3954), a formula with no fitted constant, on the binding and kinetic energies of Hartree–Fock orbitals from PySCF 2.15.1. Those are in def2-TZVP. The level with the largest share (93%) of the orbital that ωB97X-D3(BJ)'s ion lacks is moved to ωB97M-V's vertical ionisation energy, as is any that lies above that, and the others keep Hartree–Fock's energies, which are often too deep. The rates depend strongly on those levels, so they're rougher than the peak. It's the total over all the ions that a collision gives, but leaves out excitation followed by autoionisation. Orbitals of like energies are listed together. Atoms beyond Ne have that basis uncontracted, and SBKJC core potentials, after Huo and Kim (Chem. Phys. Lett. 319, 576). Ionisation from those cores is left out.", "on_G₀W₀'s_levels": "The same sum, on ωB97X-D3(BJ)'s orbitals in that basis, with their binding energies from PySCF's G₀W₀ (density-fitted, by analytic continuation), and with no level moved. Each estimates a band of the photoelectron spectrum, without spin–orbit coupling, though beyond about 20 eV a real band often breaks up into satellites. Levels that DFT puts deeper than 40 eV only keep DFT's energies, and are marked so. A level's make-up is Löwdin's, in the free atoms' orbitals.", "dipole_and_polarisability": "ωB97M-V without its VV10 term, in PySCF, with all electrons in x2c-TZVPPall and diffuse functions. The polarisability is the electronic part alone, from the dipole in small static fields."}, "checks_against_measurements": ["On 13 measured peak cross sections of main-group molecules (etchants, CO2 and halides of Si, Ga, Ge and Sn), BEB on Hartree–Fock's levels is off by a mean of 1.54 Å² (20.6%), and it misses the limits that were set beforehand (20% in values, 50% in their differences, and 85% of those with the right sign). Its mean signed error is -9.8%, and its largest is 3.71 Å². Its differences between related molecules are 38% off, and 10 of the 11 that are clearly not zero have the right sign. On those 13, BEB on G₀W₀'s levels is off by 22.7%, and misses the limits too. On 7 more (alcohols, oxides of nitrogen and C2H2), which are too few to judge, the two are off by 12.5% and 20.6%, or 16.1% and 19.5% with a rough value for SiMe4.", "The rates, and the cross sections away from the peak, aren't checked.", "On 240 measured photoelectron bands up to 20 eV, of 50 small closed-shell molecules with no metal (matched in order), G₀W₀ is off by a mean of 0.24 eV (1.6%) and at most 1.0 eV, which passes the limit of 3% that was set beforehand. On 58 measured first bands of closed shells, many with heavy atoms, G₀W₀ is off by a mean of 0.15 eV (1.3%) and at most 0.5 eV, which passes the limit of 3% that was set beforehand. Radicals' aren't checked.", "On 16 measured polarisabilities (of hydrides, halides, three metallocenes and OsO4), ωB97M-V is off by a mean of 0.31 Å³ (3.6%), which passes the limit of 6% that was set beforehand, as do its trends. It had no case like this one, so this counts as unchecked."], "vertical_ionisation_energy_eV": {"ωB97M-V": 8.96, "PBE0-D3(BJ)": 8.8, "r²SCAN-D4": 8.69, "B2GP-PLYP-D3(BJ)": 8.81, "CCSD(T)": 8.89}, "Hartree–Fock_orbitals_[binding_eV,kinetic_eV,electrons]": [[9.2, 13.5, 2, "moved to the ionisation energy"], [9.9, 14.3, 2], [10.3, 13.1, 2], [11.3, 11.5, 2], [11.7, 11.3, 2], [12.4, 13.6, 2], [16.9, 10.3, 2], [24.4, 10.5, 2], [25.4, 8.8, 2]], "BEB_cross_section_Å²": {"10 eV": 0.308, "12 eV": 1.73, "15 eV": 4.63, "20 eV": 8.32, "30 eV": 12.2, "50 eV": 14.1, "70 eV": 13.7, "100 eV": 12.4, "200 eV": 8.86, "500 eV": 4.79, "1000 eV": 2.81}, "its_peak": {"eV": 52, "Å²": 14.1}, "BEB_rate_coefficient_for_Maxwellian_electrons_m³_per_s": {"kT = 2 eV": {"value": 8.4e-16, "with_the_methods'_highest_and_lowest_ionisation_energies": [8.4e-16, 9.1e-16]}, "kT = 3 eV": {"value": 5.8e-15, "with_the_methods'_highest_and_lowest_ionisation_energies": [5.8e-15, 6.1e-15]}, "kT = 5 eV": {"value": 3.1e-14, "with_the_methods'_highest_and_lowest_ionisation_energies": [3.1e-14, 3.2e-14]}, "kT = 10 eV": {"value": 1.3e-13, "with_the_methods'_highest_and_lowest_ionisation_energies": [1.3e-13, 1.3e-13]}}, "on_G₀W₀'s_levels": {"G₀W₀_levels_[binding_eV,kinetic_eV,electrons,make-up]": [[9.1, 13.8, 2, "54% I 5p, 24% Si 3p"], [9.5, 14.5, 2, "99% I 5p"], [10.0, 13.3, 2, "99% I 5p"], [10.9, 11.6, 2, "82% I 5p"], [11.2, 11.4, 2, "76% I 5p"], [11.9, 13.6, 2, "73% I 5p, 20% Si 3p"], [15.6, 10.4, 2, "49% Si 3s, 34% I 5p"], [21.1, 10.7, 2, "88% I 5s"], [21.9, 8.9, 2, "77% I 5s"]], "BEB_cross_section_Å²": {"10 eV": 0.334, "12 eV": 2.05, "15 eV": 5.16, "20 eV": 9.07, "30 eV": 13.3, "50 eV": 15.2, "70 eV": 14.7, "100 eV": 13.2, "200 eV": 9.39, "500 eV": 5.06, "1000 eV": 2.96}, "its_peak": {"eV": 51, "Å²": 15.2}, "BEB_rate_coefficient_for_Maxwellian_electrons_m³_per_s": {"kT = 2 eV": 9.5e-16, "kT = 3 eV": 6.5e-15, "kT = 5 eV": 3.5e-14, "kT = 10 eV": 1.4e-13}, "agreement": "Its first level, at 9.11 eV, is within 1% of ωB97M-V's vertical ionisation energy without its spin–orbit shift. Its peak is 8% above that on Hartree–Fock's levels, and its rate at kT = 3 eV is 12% above theirs."}, "in_ωB97M-V": {"dipole_moment_D": 0.81, "mean_polarisability_Å³": 15.5}, "atoms_in_ωB97X-D3(BJ)_Å": "Si 0.000 0.000 0.000; I 1.858 -1.567 0.231; I -0.226 0.803 2.295", "run_times": ["ωB97X-D3(BJ) relaxations of a neutral species, with its vibrations, and its single points in four functionals and with spin–orbit coupling, and its ions at that structure, its Hartree–Fock orbitals and its dipole in small fields, in PySCF (3 atoms): 287 s on 4 vCPUs (AMD EPYC).", "ωB97X-D3(BJ) single points of a neutral and its cation, with the neutral's Hartree–Fock orbitals and G0W0 levels, in PySCF (3 atoms): 26 s on 4 vCPUs (AMD EPYC)."]}